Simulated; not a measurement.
{"formula": "Sr2InSnO6", "space_group": "P2_1/c", "property": "Bader charges", "method": {"name": "r²SCAN, with Bader's analysis of the density", "program": "our DFT code", "known_error": "In our tests on over 100 crystals, our DFT code's and VASP's mean charges of an element differed by 0.01 e in the median, and by about 0.3 e at most, in perchlorates, where our DFT code's match a calculation with all the electrons."}, "notes": ["A Bader charge is not an oxidation state: in a salt it's usually smaller, and in an alloy it also counts how the atoms share the space.", "Our own script averages the atoms' charges, and gives any maximum of the density on a bond between two like atoms of a non-metal or metalloid to those atoms.", "Electrons between the atoms, as in an electride, count as an atom's unless the density has a maximum there.", "The values leave out spin–orbit coupling.", "The remaining notes are on the crystal's structure and ground state.", "r²SCAN can give a metal moments that are too large, or that the real one lacks, and can choose the wrong order."], "caution": "The crystal's structure or ground state is in some doubt; see the notes after the results.", "values": {"mean_charges_e": {"Sr": 1.63, "In": 1.99, "Sn": 2.56, "O": -1.3}, "mean_basin_volumes_Å3": {"Sr": 16.4, "In": 11.1, "Sn": 9.6, "O": 14.1}}, "structure": {"cell": {"a": 5.821, "b": 5.791, "c": 10.021, "beta": 125.23}, "sites": [["Sr", "4e", 0.2417, 0.0327, 0.7489], ["In", "2a", 0, 0, 0], ["Sn", "2d", 0.5, 0, 0.5], ["O", "4e", 0.1808, 0.2102, 0.46], ["O", "4e", 0.2475, 0.7221, 0.457], ["O", "4e", 0.3334, 0.0199, 0.2556]], "relaxed_in": "r²SCAN", "starting_structure": "a calculated one from the Alexandria database"}, "ground_state": {"method": "r²SCAN", "program": "our DFT code", "energy_above_hull_meV_per_atom": 104, "magnetic_order": "ferromagnetic"}, "notes_on_the_results": {"notes": ["The remaining notes are on the crystal's structure and ground state.", "The crystal's carriers and moments are those of holes in its anions' p bands. A functional without exact exchange spreads such holes too far, and so can a hybrid on the same symmetric structure. A real crystal would probably trap them, on single anions or in bonds between two, and not be a magnetic metal."]}, "run_times": {"this_property": ["Our DFT code, r²SCAN single point with Bader charges (20 atoms, 350 k-points, spin-polarised): 71 s on 16 vCPUs (AMD EPYC)."]}}